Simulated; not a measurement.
{"formula": "NaCl3", "space_group": "Pm-3n", "property": "optical response and colour of a metal", "method": {"name": "r²SCAN", "program": "dft", "known_error": "In our tests on 21 metals, its reflectance near 633 nm missed the measured one by 4 percentage points in the median, but by 19 to 28 in copper, TiN and AuAl₂, and in an earlier test by 38 in VN."}, "notes": ["The spectrum is that of independent particles, without local fields or spin–orbit coupling. The free electrons' damping isn't calculated, but taken as 0.1 eV. The transitions between bands are smeared by 0.1 eV, and their lifetimes, which would smooth peaks and dips, are left out.", "A reflectance is a flat surface's at normal incidence, and the colour is that of its mirror reflection in daylight. They and ε are means over polarisations. The film is free-standing and has that mean ε, and the sunlight is AM1.5G. The sphere is far smaller than the wavelength, and a value for a range is a mean over photon energy.", "These are the figures of the magnetic order that is given, and can change much with that order. The plasma energy and colour can be far off if the moments are false.", "The lowest plasmon is taken as the first energy at which ε₁ rises through zero with an ε₂ under 2, or under 5 if that zero is sharp. The strongest peak of energy loss can lie far higher.", "The remaining notes are on the crystal's structure and ground state.", "A real form can lie above another if it is made at high pressure or temperature. DFT can also misrank two forms, as r²SCAN puts rutile above anatase, and hcp Co above bcc.", "Without a U, r²SCAN can turn an insulating oxide or halide with moments into a metal.", "r²SCAN can give a metal moments that are too large, or that the real one lacks, and can choose the wrong order."], "caution": "The crystal's structure or ground state is in some doubt; see the notes after the results.", "structure": {"cell": {"a": 5.461}, "sites": [["Na", "2a", 0, 0, 0], ["Cl", "6c", 0.25, 0, 0.5]], "relaxed_in": "r²SCAN", "starting_structure": "a calculated one from the Materials Project"}, "values": {"unscreened_plasma_energy_of_free_electrons_eV": 4.63, "lowest_plasmon_eV": 3.36, "interband_onset_eV": null, "width_of_clear_window_above_plasmon_eV": 4.53, "reflectance_percent": {"450 nm": 66, "550 nm": 79, "633 nm": 82, "650 nm": 82}, "permittivity_at_633_nm": {"ε1": -5.2, "ε2": 1.5}, "interband_ε2": {"0.5 eV": 12, "0.75 eV": 8.9, "1 eV": 7.3, "1.25 eV": 4.2, "1.5 eV": 2.4, "2 eV": 1.1, "3 eV": 0.39, "5 eV": 0.01}, "plasmonic_quality_−ε1/ε2_at_633_nm": 3.5, "colour_CIELAB": {"L*": 91, "a*": -2, "b*": 10, "C*": 10}, "sunlight_absorbed_by_an_opaque_piece_percent": 21, "daylight_through_a_10_nm_film_percent": 85, "absorption_of_a_small_sphere_in_water_um2_per_um3": {"400 to 700 nm": 84, "700 to 1350 nm": 7.9}, "mean_interband_ε2_from_800_to_2500_nm": 6.7}, "ground_state": {"method": "r²SCAN", "program": "dft", "energy_above_hull_meV_per_atom": 325, "magnetic_order": "ferromagnetic", "kind_of_order_is_decided_in_this_method": false}, "notes_on_the_results": {"notes": ["With the transitions between bands, the lowest plasmon lies at 3.36 eV, where the mean ε₁ rises through zero and ε₂, with the free electrons' part, is 0.37.", "The mean ε₂ of the transitions between bands is already over 1 at 0.3 eV, the lowest energy that is looked at, so no onset is given. But it falls under 1 higher up. Counting only energies below 5 eV, it stays there longest from 2.07 eV, and that stretch ends at 7.89 eV. It stays under 1 from the plasmon up to 7.89 eV, which is a clear window of 4.53 eV.", "Between 0.5 and 5 eV, a small sphere of it in water absorbs with its most prominent peak at 2.24 eV, where its cross-section for each volume is 240 μm² per μm³ and ε is −3.4 + 0.97i. The sphere's plasmon needs ε₁ near −3.5 and a small ε₂.", "The remaining notes are on the crystal's structure and ground state.", "Another structure of this formula, one from OQMD in space group R-3m, lies 265 meV per atom below the crystal.", "The magnetic order is undecided, since the lowest states are too close to rank with confidence."]}, "run_times": {"this_property": ["r²SCAN single point with independent-particle optics (8 atoms, 9×9×9 k-mesh, 79 bands, k·p interpolation between the k-points, spin-polarised): 66 s on 4 vCPUs (Intel Xeon)."]}}